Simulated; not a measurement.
{"formula": "CoBr2", "space_group": "P-3m1", "property": "electric field gradients and quadrupole couplings", "method": {"name": "r²SCAN+U+rVV10 (U = 2.3 eV on Co)", "program": "dft", "known_error": "In our tests on 74 crystals, none a known magnet or with a U, 83 quadrupole couplings lay typically 10% from the measured ones, but small ones can be far off, and in four salts with nearly degenerate d orbitals Fe's Mössbauer splittings were mostly 1.6 to 3 times too large."}, "notes": ["The gradients are for atoms at rest. Vzz is the tensor's principal value of largest size. A coupling is the size of eQVzz/h, for the isotope's tabulated quadrupole moment Q (Stone, IAEA, INDC(NDS)-0833, 2021).", "The gradients are those of the magnetic state, whose order, uneven filling of the orbitals or slight distortion can give a site a gradient or an asymmetry that the structure's symmetry forbids. Where it makes a site's atoms differ, the largest is given. An NQR line leaves out the hyperfine field of that order, which would split it.", "The remaining notes are on the crystal's structure and ground state.", "In our tests on five chlorides and bromides, the gap in r²SCAN with a U was up to 1.5 eV too narrow.", "r²SCAN+U+rVV10 can choose the wrong magnetic order, or give one to a crystal that really has none."], "caution": "The crystal's structure or ground state is in some doubt; see the notes after the results.", "structure": {"cell": {"a": 3.745, "c": 6.101}, "sites": [["Co", "1a", 0, 0, 0], ["Br", "2d", "1/3", "2/3", 0.2356]], "relaxed_in": "r²SCAN+U+rVV10 (U = 2.3 eV on Co)", "starting_structure": "a calculated one from the Materials Project"}, "values": {"sites": {"Co": {"Vzz_1e21_V_per_m2": 8.63, "asymmetry": 0.0, "isotope": "59Co", "quadrupole_coupling_size_MHz": 87.6, "highest_NQR_line_MHz": 18.8}, "Br": {"Vzz_1e21_V_per_m2": -3.75, "asymmetry": 0.0, "Vzz_axis": "along c", "isotope": "79Br", "quadrupole_coupling_size_MHz": 28.0, "highest_NQR_line_MHz": 14.0}}}, "ground_state": {"method": "r²SCAN+U+rVV10", "program": "dft", "energy_above_hull_meV_per_atom": 0, "magnetic_order": "antiferromagnetic"}, "notes_on_the_results": {"notes": ["By Löwdin's projections, Br's p orbital along the axis of Vzz holds 1.86 electrons, and the two across it 1.83 each on average. These counts move charge from anions to cations, so they compare only between sites with like neighbours, and to about 0.03 electron. In our tests an imbalance of under 0.2 electron followed the gradient poorly.", "The remaining notes are on the crystal's structure and ground state.", "The electrons with a U may settle in several states, and this is the lowest that a search found in this cell."]}, "run_times": {"this_property": ["r²SCAN+U+rVV10 single point with electric field gradients (6 atoms, 300 k-points, spin-polarised): 14 s on 4 vCPUs (AMD EPYC).", "r²SCAN+U+rVV10 single point (6 atoms, 300 k-points, spin-polarised): 15 s on 4 vCPUs (AMD EPYC).", "Together these used 1.9 vCPU-minutes."]}}